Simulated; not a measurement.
{"formula": "CeAu3Al7", "space_group": "R-3c", "property": "a calculation that gave no result", "of": {"calculation": "magnetocrystalline anisotropy", "settings": {"functional": "r2SCAN", "self-consistent": false}}, "method": {"name": "magnetocrystalline anisotropy, for the crystal as relaxed in r²SCAN", "program": "dft"}, "notes": ["The remaining notes are on the crystal's structure and ground state.", "r²SCAN leaves the 4f electron of trivalent Ce at the Fermi level, which can make an insulator a metal. A partly filled 4f shell has several states in r²SCAN, and a calculation can end in one that is up to 0.1 eV per atom above the lowest.", "r²SCAN can give a metal moments that are too large, or that the real one lacks, and can choose the wrong order."], "caution": "The crystal's structure or ground state is in some doubt; see the notes after the results.", "structure": {"cell": {"a": 8.12, "c": 21.135}, "sites": [["Ce", "6b", 0, 0, 0], ["Au", "18e", 0.3215, 0, 0.25], ["Al", "6a", 0, 0, 0.25], ["Al", "36f", 0.0102, 0.2042, 0.1371]], "relaxed_in": "r²SCAN", "starting_structure": "a measured one from the Crystallography Open Database"}, "ground_state": {"method": "r²SCAN", "program": "dft", "energy_above_hull_meV_per_atom": 20, "magnetic_order": "antiferromagnetic", "kind_of_order_is_decided_in_this_method": false}, "notes_on_the_results": {"notes": ["The anisotropy is not settled, since the spins' response to spin–orbit coupling could not be solved.", "The remaining notes are on the crystal's structure and ground state.", "The magnetic order is undecided, since the states that were compared may fill their orbitals differently."]}, "run_times": {"this_calculation": ["r²SCAN single point with force-theorem magnetic anisotropy, stopped by an error (44 atoms, 75 k-points, spin-polarised): 10 min on 16 vCPUs (AMD EPYC)."]}}